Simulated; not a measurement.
{"formula": "La2IrGa7", "space_group": "P-4m2", "property": "relaxed structure and formation energy", "method": {"name": "r²SCAN", "program": "dft", "known_error": "On alloys and other crystals with few anions or none in our tests, it missed measured formation enthalpies by 0.05 eV per atom and volumes by 1.5% on average. Its competing phases and elements may have used any of our builds. Put on one zero, their energies agreed within 0.13 meV per atom in nine of ten, but about one magnetic run in fifty ended in another state."}, "notes": ["A learned potential took the relaxation's first steps, and DFT finished it. No distortion of lower symmetry was looked for, except any that an order of spins or orbitals brings, so the crystal may be unstable against one.", "The values with spin–orbit coupling rest on a further run, with no atom moved. All the others leave it out.", "The hull is built from a list of measured and predicted phases of these elements, in the same method. Most of those were relaxed by a learned potential and then loosely by DFT, which in a few left the potential's cell as it was.", "In our tests the cohesive energies of 22 transition metals missed by 0.4 eV per atom on average, and a compound carries its elements' errors in proportion.", "The states at the Fermi level are averaged over about 0.1 eV.", "A label such as Ga1 counts that element's sites, in the structure's order.", "The formation energy is relative to double hcp La, fcc Ir and α-Ga.", "Our list of phases has no other structure of this formula, so none was compared."], "values": {"formation_energy_eV_per_atom": -0.622, "energy_above_hull_meV_per_atom": 85, "cohesive_energy_eV_per_atom": 4.11, "band_gap_eV": 0.0, "states_at_fermi_level_per_eV_per_atom": 0.37, "unenhanced_sommerfeld_coefficient_mJ_per_K2_per_mol_of_atoms": 0.88, "density_g_per_cm3": 8.06, "volume_Å3_per_atom": 19.73, "magnetic_order": "none", "formation_energy_with_spin_orbit_eV_per_atom": -0.62, "band_gap_with_spin_orbit_eV": 0.0, "states_at_fermi_level_with_spin_orbit_per_eV_per_atom": 0.38, "dimensions_of_bonding": 3, "is_polar": false, "nearest_neighbours_Å": {"Ga–Ga": 2.53, "Ir–Ga": 2.53, "La–Ga": 3.3}, "neighbours": {"La": "14 Ga (8 at 3.30, 2 at 3.38 and 4 at 3.47 Å) and 2 Ir at 3.38 Å", "Ir": "8 Ga (4 at 2.53 and 4 at 3.05 Å) and 4 La at 3.38 Å [distorted cuboctahedron]", "Ga1": "4 Ga at 2.53 Å, 4 Ir at 3.05 Å and 4 La at 3.38 Å [distorted cuboctahedron]", "Ga2 and Ga3": "8 Ga (4 at 2.60 and 4 at 3.05 Å) and 4 La at 3.47 Å [distorted cuboctahedron]", "Ga4": "5 Ga (1 at 2.53 and 4 at 2.60 Å) and 4 La at 3.30 Å", "Ga5": "3 Ga at 2.53 Å, 2 Ir at 2.53 Å and 4 La at 3.30 Å"}, "lowest_mixture_of_other_formulas": [{"formula": "La3Ga8", "space_group": "Immm", "share_of_atoms": 0.426, "formation_energy_eV_per_atom": -0.727, "structure_is_from": "Alexandria"}, {"formula": "La2Ir3Ga9", "space_group": "Cmcm", "share_of_atoms": 0.406, "formation_energy_eV_per_atom": -0.731, "structure_is_by_analogy": true}, {"formula": "La2IrGa10", "space_group": "I4/mmm", "share_of_atoms": 0.168, "formation_energy_eV_per_atom": -0.597, "structure_is_by_analogy": true}], "energy_above_that_mixture_meV_per_atom": 85}, "structure": {"cell": {"a": 4.307, "c": 10.635}, "sites": [["La", "2g", 0, 0.5, 0.2448], ["Ir", "1a", 0, 0, 0], ["Ga", "1b", 0.5, 0.5, 0], ["Ga", "1c", 0.5, 0.5, 0.5], ["Ga", "1d", 0, 0, 0.5], ["Ga", "2g", 0, 0.5, 0.6367], ["Ga", "2g", 0, 0.5, 0.8746]], "relaxed_in": "r²SCAN", "before_relaxation": {"source": "a calculated one from the Alexandria database", "space_group": "P-4m2", "cell": {"a": 4.332, "c": 10.745}, "sites": [["La", "2g", 0, 0.5, 0.2433], ["Ir", "1a", 0, 0, 0], ["Ga", "1b", 0.5, 0.5, 0], ["Ga", "1c", 0.5, 0.5, 0.5], ["Ga", "1d", 0, 0, 0.5], ["Ga", "2g", 0, 0.5, 0.6382], ["Ga", "2g", 0, 0.5, 0.8742]]}}, "notes_on_the_results": {"notes": ["No lower state came from starting with parallel or opposed spins."]}, "run_times": {"relaxation_and_ground_state": ["The learned potential PET-MAD, first guess at the structure, which DFT may not use (10 atoms): 10 s on 4 vCPUs (AMD EPYC).", "r²SCAN single point, 9 runs (10 atoms): from 18 s (192 k-points, light settings) to 42 s (432 k-points) on 4 vCPUs (Intel Xeon), summing to 4.1 min.", "r²SCAN single point, 3 runs (20 atoms, spin-polarised, light settings): from 11 s (100 k-points) to 17 s (98 k-points) on 16 vCPUs, summing to 41 s.", "r²SCAN relaxation (10 atoms, 196 k-points, 5 steps): 39 s on 4 vCPUs (Intel Xeon).", "r²SCAN single point with band energies (10 atoms, 256 k-points, bands at 115 k-points): 21 s on 16 vCPUs (Intel Xeon).", "r²SCAN single point with density of states (10 atoms, 147 k-points, 1,176-point k-mesh for the density of states): 16 s on 16 vCPUs (Intel Xeon).", "r²SCAN+SOC single point with density of states (10 atoms, 147 k-points, 1,176-point k-mesh for the density of states): 26 s on 16 vCPUs (AMD EPYC).", "Together these used 47 vCPU-minutes."]}}